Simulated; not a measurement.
{"formula": "C24H24Cl6Cu2N4O8", "space_group": "P-1", "property": "surface energy and band edges", "of": {"face": "(0 0 1)", "terminations": ["H (out of CuO2H3), with C at 1.07 Å, N at 1.43 Å, H (out of CH) at 1.65 Å, CCl at 2.01 Å, half a plane of H at 2.54 Å and N at 2.70 Å beneath it as cut", "half a plane of H, with H at 0.83 Å, C (out of CH) at 0.98 Å, OH at 1.41 Å, C at 1.91 Å, CuO2H2 (out of CuO2H3) at 2.72 Å and O at 3.15 Å beneath it as cut"]}, "method": {"name": "r²SCAN+rVV10 on a slab, with HSE06 for the band edges that are marked so", "program": "dft", "known_error": "Magnets with a gap are untested, and on ten faces of other crystals ionisation energies were on average 0.8 eV too low in r²SCAN and 0.4 eV off in HSE06, and up to 1.7 and 1.1 too low."}, "notes": ["The slab was started in the crystal's magnetic order, and no other was tried at the face.", "Layers, chains or molecules can stay where the learned potential left them, with forces under the limit, so the outer atoms' moves are unsure.", "The moments are sizes, for each element's outermost atoms, however deep those lie. Each is within a sphere whose radius is about 0.4 of its atom's shortest bond, so a change in that bond at the face changes the value by that alone.", "The cut isn't flat, but goes round some atoms.", "The cut breaks 1.7 N–Cu (2.18 Å) bonds per nm², for the two new faces together.", "The slab's two sides differ, so its energy and stress are their means, and any pair of numbers is in the order of the terminations.", "The slab's atoms weren't shaken in DFT, so any distortion that orders the orbitals at the face may have been missed. In our tests with a U on six faces whose ions have a choice of orbitals, shaking lowered two surface energies, by 12 and 23%.", "The slab is bare and stoichiometric. A learned potential (PET-OMat) chose its cut and starting positions, from which r²SCAN+rVV10 relaxed it, with its middle held. A reconstruction may have been missed.", "The remaining notes are on the crystal's structure and ground state.", "Without a U, the gap in r²SCAN+rVV10 of a compound with moments on an open d shell can be several times too narrow.", "r²SCAN+rVV10 can choose the wrong magnetic order, or give one to a crystal that really has none."], "values": {"mean_surface_energy_J_per_m2": 0.22, "ionisation_energy_eV": [5.2, 5.53], "electron_affinity_eV": [3.78, 4.1], "ionisation_energy_hse06_eV": [6.65, 7.02], "electron_affinity_hse06_eV": [2.83, 3.2], "mean_tensile_surface_stress_averaged_over_directions_N_per_m": 0.0, "outer_atoms_move_out_from_slab_middle_A": [{"H": 0.0}, {"H": -0.02}], "moment_within_spheres_of_topmost_atoms_μB": [{"Cu": 0.67}, {"Cu": 0.63}], "their_moment_within_spheres_in_the_crystal_μB": [{"Cu": 0.67}, {"Cu": 0.67}]}, "structure": {"cell": {"a": 7.467, "b": 7.776, "c": 13.638, "alpha": 103.65, "beta": 103.55, "gamma": 89.07}, "sites": [["N", "2i", 0.1182, 0.2871, 0.2108], ["N", "2i", 0.1284, 0.2898, 0.3098], ["H", "2i", -0.0033, 0.7503, 0.5793], ["H", "2i", 0.0358, 0.7703, 0.9383], ["H", "2i", 0.0829, 0.3823, 0.6714], ["H", "2i", 0.0987, 0.9294, 0.437], ["H", "2i", 0.1853, 0.053, 0.025], ["H", "2i", 0.211, 1.0183, 0.5705], ["H", "2i", 0.2716, 0.2576, 0.7163], ["H", "2i", 0.2666, 0.4808, 0.7809], ["H", "2i", 0.2939, 0.8775, 0.7077], ["H", "2i", 0.2619, 0.575, 0.2238], ["H", "2i", 0.317, 0.0437, 0.4727], ["H", "2i", 0.4499, 0.1894, 0.1647], ["Cu", "2i", 0.3748, 0.4165, 0.4234], ["C", "2i", 0.0164, 0.7648, 0.6622], ["C", "2i", 0.0342, 0.778, 0.8597], ["C", "2i", 0.1788, 0.8344, 0.7332], ["C", "2i", 0.1886, 0.8469, 0.8375], ["C", "2i", 0.231, 0.3886, 0.705], ["C", "2i", 0.2302, 0.9535, 0.4938], ["C", "2i", 0.2519, 0.6753, 0.1793], ["C", "2i", 0.3235, 0.0287, 0.0144], ["C", "2i", 0.3271, 0.7839, 0.4968], ["C", "2i", 0.3351, 0.4364, 0.6325], ["C", "2i", 0.3487, 0.9244, 0.9203], ["C", "2i", 0.4727, 0.1044, 0.0936], ["O", "2i", 0.2585, 0.6467, 0.4288], ["O", "2i", 0.2656, 0.3806, 0.5364], ["O", "2i", 0.473, 0.7912, 0.5678], ["O", "2i", 0.4853, 0.5264, 0.6719], ["Cl", "2i", 0.0146, 0.7021, 0.1263], ["Cl", "2i", 0.3666, 0.5982, 0.078], ["Cl", "2i", 0.3555, 0.8763, 0.2628]], "relaxed_in": "r²SCAN+rVV10", "starting_structure": "a measured one from the Crystallography Open Database", "slab": {"atoms": 136, "thickness_A": 25.7, "surface_cell": {"a": 7.47, "b": 7.78, "gamma": 89.1}}}, "ground_state": {"method": "r²SCAN+rVV10", "program": "dft", "energy_above_hull_meV_per_atom": 301, "magnetic_order": "antiferromagnetic"}, "notes_on_the_results": {"notes": ["Another cut of this face gives 0.26 J/m², as the mean of its two sides.", "The remaining notes are on the crystal's structure and ground state.", "Its volume ends 6% smaller than in the measured structure from which it began. The calculation leaves out thermal and zero-point expansion."]}, "run_times": {"this_property": ["The learned potential PET-OMat, first guess at the structure, which DFT may not use (68 atoms): 28 s on 4 vCPUs (Intel Xeon).", "The learned potential PET-OMat, screening and relaxations of candidate slabs, 5 runs: from 10 s (at most 96 atoms) to 21 min (at most 200 atoms, 9 faces) on 16 vCPUs (AMD EPYC), summing to 38 min.", "r²SCAN+rVV10 relaxation in a fixed cell, 8 runs (spin-polarised, cell with vacuum): from 2.1 min (68 atoms, 9 k-points, 9 steps) to 12 min (204 atoms, 6 k-points, 19 steps) on 16 vCPUs (AMD EPYC), summing to 50 min.", "r²SCAN+rVV10 single point, 18 runs (spin-polarised): from 21 s (68 atoms, 4 k-points, cell with vacuum) to 3.7 min (204 atoms, 6 k-points, cell with vacuum) on 16 vCPUs, summing to 26 min.", "r²SCAN+rVV10 single point with band energies, 5 runs (spin-polarised): from 28 s (68 atoms, 12 k-points, bands at 1 k-point) to 15 min (204 atoms, 6 k-points, bands at 17 k-points, cell with vacuum) on 16 vCPUs, summing to 32 min.", "HSE06 single point with band energies (68 atoms, 12 k-points, bands at 1 k-point, spin-polarised): 83 s on 32 vCPUs (AMD EPYC).", "HSE06 single point, 4 runs (spin-polarised, cell with vacuum): from 1.9 min (68 atoms, 4 k-points) to 3.0 min (136 atoms, 2 k-points) on 16 vCPUs, summing to 10 min.", "Together these used 43 vCPU-hours.", "These runs were for 4 cuts of its faces together."]}}